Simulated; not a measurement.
{"material": "I4/m Ti₅Te₄(110) on Cmcm SrSn(010)", "family": "joints between two conductors", "design": {"substrate": "SrSn", "film": "Ti5Te4", "fit": 1}, "method": "One abrupt interface between two stoichiometric slabs in vacuum, at 0 K, with the film strained to the substrate. Indices are on the axes of each space group's standard setting. Each crystal was relaxed beforehand in r²SCAN+rVV10 in VASP. The learned potential PET-MAD ranked its faces and endings, and with D3 chose the arrangement, and but for magnetic metals and some other magnets set the film's thinning and inner displacements and each slab's far face, which DFT holds as they are. r²SCAN+rVV10 in our DFT code (PAW, 480 eV, dipole correction) relaxed up to 6 Å on each side of the interface, and the same atoms of each slab alone, for up to three pairs of endings. The values are those of the pair with the highest work of separation less the cost of its two cuts, which is the potential's less what the bare slabs gain in DFT.", "check_against_measurements": {"summary": "The works were compared with published values for 30 pairs. The 6 pairs of solid elements, whose values rest on estimated surface energies, were 0.27 J/m² off (root mean square), but the 24 of a metal on a carbide, nitride or boride, mostly measured as liquid drops and then raised by 28% (the median by which the solid metals' calculated surface energies exceed their liquids' measured surface tensions), were 1.3 J/m² too high on average, and their differences hardly beat predicting none (1.15 against 1.26 J/m²). The work functions of 41 faces, nearly all of elements, were 0.31 eV off, and 0.11 eV too low on average. Works between other compounds, and the distance, are unchecked. About a fifth of the library was added after this comparison: most of its magnets, ordered alloys and semimetals, every crystal of over 24 atoms, and those with Pr, Nd or a noble gas.", "properties": {"work of separation": {"bar": "missed, with an error in a change of 1.18 J/m², against a bar of 0.45 and 1.44 for predicting no change", "least_change_taken_as_resolved": "1.45 J/m²"}, "contact potential": {"bar": "missed, with an error in a change of 0.41 eV, against a bar of 0.30 and 0.82 for predicting no change", "least_change_taken_as_resolved": "0.45 eV"}}}, "warnings": ["Nothing tests how far the two crystals would react in time, or whether this interface could be grown. Other faces, endings or oxygen contents can give very different values."], "substrate": {"formula": "SrSn", "space_group": "Cmcm", "lattice_lengths_A": [5.071, 12.067, 4.5], "face": "(010)", "cells_in_the_ending": 1, "outer_planes_before_relaxing": "Sr, Sn at 0.7 Å, Sn at 2.6 Å", "on_the_relaxed_bare_face": "each element's outermost atom lies at a depth of 0.0 Å for Sr and 0.5 Å for Sn", "bare_work_function_eV": 2.09}, "film": {"formula": "Ti5Te4", "space_group": "I4/m", "lattice_lengths_A": [10.152, 10.152, 3.738], "face": "(110)", "cells_in_the_ending": 1, "outer_planes_before_relaxing": "TiTe, Te at 0.8 Å, Ti at 2.0 Å, Ti at 2.4 Å", "on_the_relaxed_bare_face": "each element's outermost atom lies at a depth of 0.0 Å for Te and 0.6 Å for Ti", "note": "The lattice lengths are the unstrained crystal's, and the bare levels the strained film's.", "bare_work_function_eV": 3.79}, "fit": "6 cells of Ti₅Te₄(110) on 7 of SrSn(010), with [001] along [201], in 159.7 Å² and 164 atoms; the film is strained by +2.6% and −3.4% in the plane and +0.5% along its normal", "values": {"work_of_separation_J_per_m2": 0.69, "shortest_distance_across_A": 3.08, "contact_potential_eV": 1.7}, "standard_errors": {}, "definitions": {"work_of_separation_J_per_m2": "The energy to part the interface into two relaxed slabs, with the film still strained.", "shortest_distance_across_A": "The shortest distance between an atom of the substrate and one of the film.", "contact_potential_eV": "The film's work function less the substrate's, on the bare faces that join."}, "search": ["the learned potential PET-MAD, with D3's dispersion, relaxed 32 placings, and has a work of separation of 0.71 J/m² for this one", "SrSn ends, before relaxing and in one cell of its face, in Sr, Sn at 0.7 Å, Sn at 2.6 Å", "Ti₅Te₄ ends, before relaxing and in one cell of its face, in TiTe, Te at 0.8 Å, Ti at 2.0 Å, Ti at 2.4 Å"], "other_endings": [], "bonding": "shortest distance across 3.08 Å (Te–Sr, the film's atom first); contacts within 1.17 times their covalent radii and 0.7 Å of both atoms' shortest: Te–Sr 8.1 per nm² at 3.08–3.82 Å, Ti–Sn 0.6 per nm² at 3.28 Å, Ti–Sr 3.8 per nm² at 3.44–4.12 Å", "structure": {"cell_A": [[4.5, 10.142, 0.0], [-13.499, 5.071, 0.0], [0.0, 0.0, 38.4]], "symbols": "Sr Sn Sn Sr Sr Sn Sn Sr Sr Sn Sn Sr Sr Sn Sn Sr Sr Sn Sn Sr Sr Sn Sn Sr Sr Sn Sn Sr Sr Sn Sn Sr Sr Sn Sn Sr Sr Sn Sn Sr Sr Sn Sn Sr Sr Sn Sn Sr Sr Sn Sn Sr Sr Sn Sn Sr Te Ti Te Ti Ti Ti Te Ti Te Te Ti Te Ti Ti Ti Te Ti Te Te Ti Te Ti Ti Ti Te Ti Te Te Ti Te Ti Ti Ti Te Ti Te Te Ti Te Ti Ti Ti Te Ti Te Te Ti Te Ti Ti Ti Te Ti Te Te Ti Te Ti Ti Ti Te Ti Te Te Ti Te Ti Ti Ti Te Ti Te Te Ti Te Ti Ti Ti Te Ti Te Te Ti Te Ti Ti Ti Te Ti Te Te Ti Te Ti Ti Ti Te Ti Te Te Ti Te Ti Ti Ti Te Ti Te", "substrate_atoms": 56, "positions_from_the_learned_potential_A": [[-7.87, 7.61, 7.29], [-5.62, 10.14, 7.8], [-7.87, 5.07, 9.75], [-5.63, 7.61, 10.46], [-7.87, 5.04, 13.2], [-5.55, 7.59, 13.95], [-7.92, 7.57, 15.66], [-5.63, 10.11, 16.72], [-7.87, 12.68, 7.29], [-10.12, 5.07, 7.8], [-7.87, 10.14, 9.75], [-5.63, 12.68, 10.46], [-7.86, 10.12, 13.25], [-5.69, 12.6, 13.96], [-8.04, 12.66, 15.89], [-10.15, 5.0, 16.27], [-3.37, 7.61, 7.29], [-1.13, 10.14, 7.8], [-3.37, 5.07, 9.75], [-1.13, 7.61, 10.46], [-3.39, 5.11, 13.2], [-1.17, 7.65, 13.92], [-3.35, 7.6, 15.99], [-1.03, 10.19, 16.41], [-3.37, 12.68, 7.29], [-5.62, 5.07, 7.8], [-3.37, 10.14, 9.75], [-5.63, 2.54, 10.46], [-3.41, 10.13, 13.26], [-5.66, 2.54, 13.81], [-3.36, 12.65, 15.78], [-5.76, 5.11, 16.56], [1.13, 2.54, 7.29], [-10.12, 10.14, 7.8], [-12.37, 5.07, 9.75], [-10.12, 7.61, 10.46], [-12.42, 5.04, 13.22], [-10.16, 7.58, 13.78], [-12.32, 7.58, 15.78], [-10.17, 10.1, 16.46], [1.13, 7.61, 7.29], [3.37, 10.14, 7.8], [1.13, 5.07, 9.75], [3.37, 7.61, 10.46], [1.16, 5.09, 13.16], [-10.09, 12.66, 13.8], [1.2, 7.65, 15.68], [3.31, 10.21, 16.65], [-3.37, 2.54, 7.29], [-1.13, 5.07, 7.8], [1.13, 10.14, 9.75], [-1.13, 2.54, 10.46], [1.16, 10.17, 13.22], [-1.09, 2.57, 13.84], [-3.4, 2.65, 15.68], [-0.98, 5.11, 16.25], [-10.0, 12.01, 31.11], [-1.43, 8.71, 30.58], [1.19, 9.63, 30.31], [3.58, 8.89, 29.13], [-2.57, 7.19, 28.61], [0.28, 8.01, 28.24], [2.68, 7.26, 27.07], [-8.21, 13.26, 26.44], [0.44, 9.95, 26.24], [-9.27, 13.69, 23.9], [-0.62, 10.38, 23.71], [0.47, 7.91, 23.12], [2.86, 7.15, 21.89], [-1.81, 8.72, 21.52], [1.06, 9.63, 21.07], [3.47, 8.95, 19.86], [-8.77, 11.69, 19.39], [-0.35, 8.21, 19.05], [-2.51, 11.16, 31.11], [-7.43, 12.94, 30.58], [-9.31, 3.71, 30.31], [-6.92, 2.98, 29.13], [-8.57, 11.41, 28.61], [-5.72, 12.24, 28.24], [-3.32, 11.48, 27.07], [-5.21, 2.27, 26.44], [-10.06, 4.03, 26.24], [-6.27, 2.7, 23.9], [-11.12, 4.46, 23.71], [-5.52, 12.14, 23.1], [-3.11, 11.38, 21.92], [-7.75, 13.06, 21.5], [-9.33, 3.75, 21.1], [-6.97, 3.01, 19.84], [-1.4, 10.66, 19.76], [-6.17, 12.54, 19.07], [-13.0, 5.24, 31.11], [-4.43, 1.95, 30.58], [-1.81, 2.87, 30.31], [0.58, 2.13, 29.13], [-1.07, 10.57, 28.61], [-2.72, 1.25, 28.24], [-0.32, 0.5, 27.07], [-11.21, 6.5, 26.44], [-2.56, 3.19, 26.24], [-12.27, 6.93, 23.9], [-3.62, 3.62, 23.71], [-2.51, 1.15, 23.13], [-0.11, 0.4, 21.94], [-4.72, 2.12, 21.59], [-1.96, 2.88, 21.07], [0.44, 2.16, 19.86], [-11.89, 4.79, 19.59], [-3.36, 1.43, 19.05], [-5.5, 4.4, 31.11], [-10.43, 6.18, 30.58], [-7.81, 7.09, 30.31], [-5.42, 6.36, 29.13], [-11.57, 4.65, 28.61], [-8.72, 5.48, 28.24], [-6.32, 4.72, 27.07], [-3.71, 5.66, 26.44], [-8.56, 7.41, 26.24], [-4.77, 6.08, 23.9], [-9.62, 7.85, 23.71], [-8.49, 5.42, 23.11], [-6.09, 4.68, 21.91], [-10.75, 6.31, 21.56], [-7.88, 7.2, 21.04], [-5.51, 6.4, 19.77], [-4.35, 3.9, 19.6], [-9.23, 5.71, 19.16], [-11.5, 8.63, 31.11], [-2.93, 5.33, 30.58], [-0.31, 6.25, 30.31], [2.08, 5.51, 29.13], [-4.07, 3.81, 28.61], [-1.22, 4.63, 28.24], [1.18, 3.88, 27.07], [-9.71, 9.88, 26.44], [-1.06, 6.57, 26.24], [-10.77, 10.31, 23.9], [-2.12, 7.0, 23.71], [-1.02, 4.56, 23.07], [1.43, 3.85, 21.88], [-3.27, 5.55, 21.51], [-0.31, 6.3, 21.04], [2.06, 5.56, 19.72], [-10.47, 8.07, 19.57], [-1.81, 4.88, 19.19], [-4.01, 7.78, 31.11], [-8.93, 9.56, 30.58], [-6.31, 10.47, 30.31], [-3.92, 9.74, 29.13], [-10.07, 8.03, 28.61], [-7.22, 8.86, 28.24], [-4.82, 8.1, 27.07], [-2.21, 9.04, 26.44], [-7.06, 10.79, 26.24], [-3.27, 9.47, 23.9], [-8.12, 11.23, 23.71], [-7.03, 8.8, 23.1], [-4.66, 8.0, 21.9], [-9.25, 9.75, 21.51], [-6.44, 10.52, 21.01], [-4.03, 9.75, 19.84], [-2.98, 7.35, 19.08], [-7.91, 9.12, 19.0]], "relaxed_positions_A": [[-7.87, 7.61, 7.29], [-5.62, 10.14, 7.8], [-7.87, 5.07, 9.75], [-5.63, 7.61, 10.46], [-7.87, 5.04, 13.2], [-5.55, 7.6, 13.92], [-7.89, 7.58, 15.66], [-5.64, 10.12, 16.76], [-7.87, 12.68, 7.29], [-10.12, 5.07, 7.8], [-7.87, 10.14, 9.75], [-5.63, 12.68, 10.46], [-7.85, 10.12, 13.24], [-5.67, 12.62, 13.93], [-8.02, 12.67, 15.82], [-10.13, 4.98, 16.33], [-3.37, 7.61, 7.29], [-1.13, 10.14, 7.8], [-3.37, 5.07, 9.75], [-1.13, 7.61, 10.46], [-3.38, 5.12, 13.2], [-1.15, 7.65, 13.93], [-3.35, 7.61, 15.96], [-1.02, 10.17, 16.44], [-3.37, 12.68, 7.29], [-5.62, 5.07, 7.8], [-3.37, 10.14, 9.75], [-5.63, 2.54, 10.46], [-3.39, 10.13, 13.25], [-5.64, 2.54, 13.8], [-3.34, 12.64, 15.76], [-5.72, 5.11, 16.59], [1.13, 2.54, 7.29], [-10.12, 10.14, 7.8], [-12.37, 5.07, 9.75], [-10.12, 7.61, 10.46], [-12.41, 5.05, 13.22], [-10.14, 7.58, 13.8], [-12.33, 7.57, 15.76], [-10.14, 10.09, 16.53], [1.13, 7.61, 7.29], [3.37, 10.14, 7.8], [1.13, 5.07, 9.75], [3.37, 7.61, 10.46], [1.16, 5.09, 13.17], [-10.1, 12.66, 13.76], [1.23, 7.64, 15.68], [3.33, 10.22, 16.7], [-3.37, 2.54, 7.29], [-1.13, 5.07, 7.8], [1.13, 10.14, 9.75], [-1.13, 2.54, 10.46], [1.16, 10.16, 13.21], [-1.08, 2.58, 13.82], [-3.37, 2.62, 15.65], [-1.0, 5.12, 16.28], [-10.01, 12.0, 31.17], [-1.44, 8.71, 30.64], [1.18, 9.62, 30.37], [3.57, 8.89, 29.19], [-2.58, 7.18, 28.67], [0.27, 8.01, 28.3], [2.68, 7.25, 27.12], [-8.22, 13.26, 26.5], [0.43, 9.94, 26.3], [-9.27, 13.69, 23.96], [-0.63, 10.38, 23.77], [0.46, 7.92, 23.16], [2.83, 7.14, 21.95], [-1.84, 8.72, 21.56], [1.09, 9.62, 21.12], [3.48, 8.96, 19.94], [-8.76, 11.71, 19.53], [-0.36, 8.24, 19.1], [-2.51, 11.16, 31.17], [-7.44, 12.94, 30.64], [-9.32, 3.71, 30.37], [-6.92, 2.97, 29.19], [-8.58, 11.41, 28.67], [-5.73, 12.23, 28.3], [-3.32, 11.48, 27.12], [-5.22, 2.27, 26.5], [-10.07, 4.03, 26.3], [-6.27, 2.7, 23.96], [-11.13, 4.46, 23.77], [-5.54, 12.14, 23.15], [-3.15, 11.36, 21.97], [-7.76, 13.05, 21.58], [-9.33, 3.74, 21.16], [-6.99, 3.02, 19.96], [-1.4, 10.71, 19.82], [-6.18, 12.55, 19.1], [-13.01, 5.24, 31.17], [-4.44, 1.95, 30.64], [-1.82, 2.86, 30.37], [0.58, 2.13, 29.19], [-1.08, 10.56, 28.67], [-2.73, 1.25, 28.3], [-0.32, 0.49, 27.12], [-11.22, 6.5, 26.5], [-2.57, 3.18, 26.3], [-12.27, 6.93, 23.96], [-3.63, 3.62, 23.77], [-2.54, 1.16, 23.17], [-0.16, 0.42, 22.01], [-4.75, 2.1, 21.64], [-1.93, 2.87, 21.12], [0.42, 2.15, 19.95], [-11.88, 4.81, 19.72], [-3.36, 1.43, 19.12], [-5.51, 4.4, 31.17], [-10.44, 6.18, 30.64], [-7.82, 7.09, 30.37], [-5.42, 6.35, 29.19], [-11.58, 4.65, 28.67], [-8.73, 5.47, 28.3], [-6.32, 4.72, 27.12], [-3.72, 5.65, 26.5], [-8.57, 7.41, 26.3], [-4.77, 6.08, 23.96], [-9.63, 7.84, 23.77], [-8.51, 5.43, 23.16], [-6.12, 4.7, 21.98], [-10.75, 6.33, 21.62], [-7.83, 7.2, 21.11], [-5.5, 6.39, 19.84], [-4.39, 3.87, 19.71], [-9.22, 5.71, 19.23], [-11.51, 8.62, 31.17], [-2.94, 5.33, 30.64], [-0.32, 6.24, 30.37], [2.08, 5.51, 29.19], [-4.08, 3.8, 28.67], [-1.23, 4.63, 28.3], [1.18, 3.87, 27.12], [-9.72, 9.88, 26.5], [-1.07, 6.56, 26.3], [-10.77, 10.31, 23.96], [-2.13, 7.0, 23.77], [-1.04, 4.57, 23.12], [1.38, 3.85, 21.94], [-3.27, 5.58, 21.56], [-0.3, 6.3, 21.09], [2.07, 5.55, 19.79], [-10.5, 8.04, 19.66], [-1.83, 4.87, 19.24], [-4.01, 7.78, 31.17], [-8.94, 9.56, 30.64], [-6.32, 10.47, 30.37], [-3.92, 9.73, 29.19], [-10.08, 8.03, 28.67], [-7.23, 8.85, 28.3], [-4.82, 8.1, 27.12], [-2.22, 9.03, 26.5], [-7.07, 10.79, 26.3], [-3.27, 9.46, 23.96], [-8.13, 11.22, 23.77], [-7.04, 8.81, 23.15], [-4.69, 8.02, 21.95], [-9.27, 9.74, 21.57], [-6.4, 10.51, 21.06], [-4.02, 9.75, 19.88], [-2.97, 7.34, 19.21], [-7.94, 9.12, 19.07]], "largest_force_eV_per_A": 0.025}, "run_times": ["structure search with the learned potential PET-MAD and D3 (164 atoms): 202 s on 16 vCPUs (AMD EPYC).", "r²SCAN+rVV10 relaxation of a slab in our DFT code, 2 runs (108 to 164 atoms): 105 to 748 s each on 16 vCPUs (Intel Xeon).", "r²SCAN+rVV10 single point of a slab in our DFT code, 2 runs (108 to 164 atoms): 266 to 667 s each on 16 vCPUs (Intel Xeon).", "r²SCAN+rVV10 relaxation of a slab in our DFT code (56 atoms): 148 s on 16 vCPUs (Intel Xeon).", "r²SCAN+rVV10 single point of a slab in our DFT code (56 atoms): 165 s on 16 vCPUs (Intel Xeon)."]}